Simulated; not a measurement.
{"formula": "CsMnP", "space_group": "P4/nmm", "property": "band gap and magnetic moments under pressure", "method": {"name": "r²SCAN+rVV10, from cells of slightly less and more volume with the shape and atoms relaxed, at 0 K", "program": "dft", "known_error": "In our tests of r²SCAN on nine mostly stiff crystals without moments, the gap's dE/d ln V was on average 1.0 eV from the measured one and its dE/dP 7 meV per GPa, though a soft crystal's error per GPa can be many times that, and those tests say nothing of a magnet's slopes."}, "notes": ["Its molecules, chains or layers are only weakly bound to one another, so the modulus, and any slope per GPa, is rough.", "The remaining notes are on the crystal's structure and ground state.", "Without a U, the gap in r²SCAN+rVV10 of a compound with moments on an open d shell can be several times too narrow.", "r²SCAN+rVV10 can choose the wrong magnetic order, or give one to a crystal that really has none."], "values": {"gap_slope_with_pressure_meV_per_GPa": -131, "gap_slope_with_log_volume_eV": 3.01, "least_direct_gap_slope_with_log_volume_eV": 3.01, "log_moment_slope_with_log_volume": 0.15, "hydrostatic_bulk_modulus_GPa": 23.0}, "structure": {"origin_choice": 2, "cell": {"a": 4.222, "c": 8.854}, "sites": [["Cs", "2c", 0.25, 0.25, 0.3483], ["Mn", "2a", 0.75, 0.25, 0], ["P", "2c", 0.25, 0.25, 0.8519]], "relaxed_in": "r²SCAN+rVV10", "starting_structure": "a measured one from the Crystallography Open Database"}, "ground_state": {"method": "r²SCAN+rVV10", "program": "dft", "energy_above_hull_meV_per_atom": 0, "band_gap_eV": 0.89, "magnetic_order": "antiferromagnetic"}, "notes_on_the_results": {"notes": ["With 2% less and more volume (steps of 0.02 in ln V), and the shape and atoms relaxed, in the same magnetic order, the pressure changes by +0.51 and −0.41 GPa, which is a bulk modulus of 23.0 GPa. Each 1% of volume changes a by 0.16% and c by 0.69%.", "The r²SCAN+rVV10 gap changes by −62 meV when squeezed and by +59 meV when stretched, so dE/d ln V is 3.01 eV and dE/dP is −131.1 meV per GPa.", "The gap stays direct, so the least direct gap has nearly the same slope.", "The integral of the spin density's size, which is 1.47 μB per atom, changes by −0.31% when squeezed and by +0.28% when stretched, so d ln m/d ln V is 0.15."]}, "run_times": {"this_property": ["r²SCAN+rVV10 relaxation in a fixed cell, 5 runs (24 atoms, 98 k-points, spin-polarised): from 25 s (1 step) to 45 s (4 steps) on 16 vCPUs (AMD EPYC), summing to 3.2 min.", "r²SCAN+rVV10 single point with band energies, 3 runs (24 atoms, 98 k-points, bands at 27 k-points, spin-polarised): 25 to 31 s each on 16 vCPUs (AMD EPYC), summing to 82 s.", "Together these used 73 vCPU-minutes."]}}